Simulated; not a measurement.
{"formula": "TlCuSe2", "space_group": "I-42d", "property": "phonon-limited electrical resistivity", "method": {"name": "An attempt at harmonic phonons and their coupling to the electrons by linear response in PBEsol, with spin–orbit coupling, and then at the Boltzmann equation, whose result our own script scales to the converged plasma energy", "program": "dft"}, "notes": ["The second relaxation has no spin–orbit coupling.", "It's in PBEsol since we don't run r²SCAN's linear response with spin–orbit coupling.", "The remaining notes are on the crystal's structure and ground state.", "r²SCAN puts Cu's and Ag's filled d levels too high, so such a compound's gap is typically 0.6 to 1.1 eV too narrow, and can close."], "caution": "Some of these results are doubtful; see the notes after them.", "structure": {"cell": {"a": 5.891, "c": 11.845}, "sites": [["Tl", "4a", 0, 0, 0], ["Cu", "4b", 0, 0, 0.5], ["Se", "8d", 0.2961, 0.25, 0.125]], "relaxed_in": "r²SCAN", "starting_structure": "a measured one from the Crystallography Open Database"}, "values": {"resistivity_300K_microohm_cm": null}, "ground_state": {"method": "r²SCAN", "program": "dft", "energy_above_hull_meV_per_atom": 0, "magnetic_order": "none"}, "notes_on_the_results": {"notes": ["No value is given. It is a semimetal or a poor metal, with a plasma energy of 0.5 eV in PBEsol, whose few carriers depend too much on the functional and the mesh. There were 2 runs, in which the phonons' mesh, the k-points and the Fermi surface's mesh stood for supercells of the following widths. At 12, 35 and 94 Å, some phonons came out imaginary between the calculated wavevectors. At 17, 33 and 99 Å, the plasma energy was too low, and λ was 0.055.", "The run for the linear response has 2.5 times as many states at the Fermi level as the ground state's, so its coupling could be that of another state. Relaxed again, its volume is 2.3% smaller. The run's numbers follow all the same. They may be far off.", "The DFT code relaxed the crystal again in PBEsol, where its volume is 2.3% smaller. Linear response gave its harmonic phonons and their coupling to the electrons, with spin–orbit coupling, on a mesh that stands for a supercell 17 Å wide. The electrons' smearing of 0.4 eV, with which the phonons were calculated, can hide a weak charge-density wave. For the sums over the Fermi surface, the phonons and their coupling were interpolated onto a much denser mesh.", "By the Boltzmann equation, phonons give a perfect crystal 173 μΩ cm at 300 K, as the inverse of its mean conductivity. It is 159 in the plane of a and b, and 209 along c.", "Carriers, in PBEsol: a plasma energy of 0.54 eV, 0.07 states per eV per atom at the Fermi level, and a root mean square speed of 0.21 × 10⁶ m/s. The plasma energy is a root mean square over directions. It is 0.566 in the plane of a and b, and 0.498 along c.", "Scattering: λ = 0.06, and λ_tr = 0.06 with each collision counted by how much it turns the current. Half of λ_tr comes from phonons under 17.9 meV. The lifetime, by Drude's formula, is 95.5 fs.", "In μΩ cm, the resistivity is 1207 λ_tr over the square of the plasma energy in eV, times 0.97 for how fully 300 K excites the phonons, and times 0.68 for the rest: the current favours the states that scatter least, and the bands change within kT of the Fermi level. With only the temperature and the phonons' excitation changed, as in Ziman's formula, it rises by 0.354% per K at 300 K, and falls to 30.7 μΩ cm at 77 K, where that formula errs high. Half of the resistivity at 77 K comes from phonons under 12.6 meV.", "The mean free path, weighted by the current, is 20.2 nm. A square wire 8 nm wide along a, the best of three directions at right angles, would have 401 μΩ cm, if its walls scatter every electron diffusely. Wires in other directions may differ: in our two tests on cubic metals, they gave up to 7% more in NiAl, and about twice as much in ReO₃.", "By Drude's formula, the resistivity is scaled from the plasma energy on the Fermi surface's mesh to the converged one. The mean free path isn't scaled, and its change with the mesh isn't given. With an eighth of the points on the mesh for the Fermi surface, the resistivity comes out within 1%, and the wire's differs by 1%. The full mesh's density of states is within 3% of the converged one. These numbers are from the run at 17, 33 and 99 Å. At q = (0.5, 0, 0.5) in the reciprocal axes of the cell that is given, where a distortion would double the primitive cell, the phonons are merely interpolated, so an instability there could be missed."], "on_the_method": {"known_error": "In our tests on 16 heavy metals it gave 0.6 to 1.3 times the measured resistivities, and typically 0.85 times. Those runs had passed the checks that this one failed."}}, "run_times": {"this_property": ["PBEsol single point, 2 runs (8 atoms): 6 s (75 k-points) and 17 s (432 k-points) on 4 vCPUs (AMD EPYC).", "PBEsol relaxation (8 atoms, 200 k-points, 5 steps): 12 s on 4 vCPUs (AMD EPYC).", "PBEsol+SOC DFPT electron–phonon coupling with its ground state, Boltzmann resistivity and Eliashberg equations, stopped early after an imaginary phonon (8 atoms, 243 k-points, 9-point q-mesh): 2.2 h on 60 vCPUs (AMD EPYC).", "PBEsol+SOC DFPT electron–phonon coupling with its ground state, Boltzmann resistivity and Eliashberg equations (8 atoms, 128 k-points, 16-point q-mesh, 3,456-point fine k- and q-mesh): 4.2 h on 60 vCPUs (Intel Xeon).", "Together these used 389 vCPU-hours."]}}